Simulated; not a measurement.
{"formula": "LaMg2Cu2Ge2", "space_group": "R-3m", "property": "electric field gradients and quadrupole couplings", "method": {"name": "r²SCAN", "program": "dft", "known_error": "In our tests on 74 crystals, 83 quadrupole couplings of various elements lay typically 10% from the measured ones, and within 25% four times in five, though small ones can be far off."}, "notes": ["The gradients are for atoms at rest. Vzz is the tensor's principal value of largest size. A coupling is the size of eQVzz/h, for the isotope's tabulated quadrupole moment Q (Stone, IAEA, INDC(NDS)-0833, 2021)."], "caution": "Some of these results are doubtful; see the notes after them.", "structure": {"cell": {"a": 4.275, "c": 25.09}, "sites": [["La", "3a", 0, 0, 0], ["Mg", "6c", 0, 0, 0.1359], ["Cu", "6c", 0, 0, 0.4245], ["Ge", "6c", 0, 0, 0.2522]], "relaxed_in": "r²SCAN", "starting_structure": "a calculated one from the Alexandria database"}, "values": {"sites": {"La": {"Vzz_1e21_V_per_m2": 1.05, "asymmetry": 0.0, "isotope": "139La", "quadrupole_coupling_size_MHz": 5.22, "highest_NQR_line_MHz": 1.12}, "Mg": {"Vzz_1e21_V_per_m2": 0.38, "asymmetry": 0.0, "isotope": "25Mg", "quadrupole_coupling_size_MHz": 1.83, "highest_NQR_line_MHz": 0.55}, "Cu": {"Vzz_1e21_V_per_m2": 3.8, "asymmetry": 0.0, "Vzz_axis": "along c", "isotope": "63Cu", "quadrupole_coupling_size_MHz": 20.2, "highest_NQR_line_MHz": 10.1}, "Ge": {"Vzz_1e21_V_per_m2": 2.44, "asymmetry": 0.0, "isotope": "73Ge", "quadrupole_coupling_size_MHz": 11.6, "highest_NQR_line_MHz": 1.93}}}, "ground_state": {"method": "r²SCAN", "program": "dft", "energy_above_hull_meV_per_atom": 30, "magnetic_order": "none"}, "notes_on_the_results": {"notes": ["By Löwdin's projections, Cu's d orbitals hold 9.77 electrons, and dxy + dx²−y² − (dxz + dyz)/2 − dz² is −0.05, with z along the axis of Vzz. These counts move charge from anions to cations, so they compare only between sites with like neighbours, and to about 0.03 electron. A positive imbalance makes Vzz more positive, but uneven p orbitals, which aren't counted, often outweigh it.", "At La, Mg and Ge, a coarser mesh of k-points may change the gradient by up to a quarter, or by 0.04 × 10²¹ V/m² where it is small."]}, "run_times": {"this_property": ["r²SCAN single point with electric field gradients (7 atoms, 3,200 k-points): 13 s on 16 vCPUs (AMD EPYC).", "r²SCAN single point with electric field gradients (7 atoms, 1,350 k-points): 23 s on 4 vCPUs (AMD EPYC).", "r²SCAN single point (7 atoms, 722 k-points): 20 s on 4 vCPUs (AMD EPYC).", "Together these used 6.3 vCPU-minutes."]}}